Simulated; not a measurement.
{"formula": "Tl5I3Br2", "space_group": "C2/m", "property": "band gap", "method": {"name": "HSE06, without phonons or spin–orbit coupling, but for the values that name the coupling", "program": "dft", "known_error": "In our tests on ten halides of Tl or Pb, HSE06 without spin–orbit coupling missed the measured gap by 0.3 eV on average, either way."}, "notes": ["The change that spin–orbit coupling makes to the gap is from HSE06 made self-consistent with it.", "In our tests on five halides of Tl or Pb, HSE06's gap with the coupling was 0.4 to 1.0 eV narrower than the measured one.", "Coordinates of k are in the reciprocal axes of the conventional cell."], "structure": {"cell": {"a": 16.024, "b": 4.85, "c": 11.555, "beta": 118.93}, "sites": [["Tl", "2a", 0, 0, 0], ["Tl", "4i", 0.1942, 0, 0.8185], ["Tl", "4i", 0.4039, 0, 0.6147], ["I", "2c", 0, 0, 0.5], ["I", "4i", 0.2118, 0, 0.2991], ["Br", "4i", 0.4042, 0, 0.092]], "relaxed_in": "r²SCAN+rVV10", "starting_structure": "a calculated one from the Alexandria database"}, "values": {"band_gap_eV": 2.59, "gap_type": "indirect, but nearly direct", "valence_top_at": "zone-boundary point k = (0, 0, 0.5)", "conduction_bottom_at": "zone-boundary point k = (1, 0, −0.5)", "least_direct_gap_eV": 2.61, "least_direct_gap_at": "zone-boundary point k = (0, 0, 0.5)", "band_gap_with_spin_orbit_eV": 2.26, "gap_type_with_spin_orbit": "direct, or nearly so", "least_direct_gap_with_spin_orbit_eV": 2.26}, "ground_state": {"method": "r²SCAN+rVV10", "program": "dft", "energy_above_hull_meV_per_atom": 27, "band_gap_eV": 2.23, "band_gap_with_spin_orbit_eV": 1.91, "magnetic_order": "none"}, "run_times": {"this_property": ["HSE06 single point with band energies, 2 runs (10 atoms): 15 s (16 k-points, bands at 2 k-points) and 36 s (30 k-points, bands at 5 k-points) on 16 vCPUs (Intel Xeon).", "HSE06+SOC single point with band energies (10 atoms, 16 k-points, bands at 2 k-points): 93 s on 32 vCPUs (Intel Xeon).", "Together these used 63 vCPU-minutes."]}}